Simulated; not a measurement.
{"formula": "CrAs2F", "space_group": "C2", "property": "lattice thermal conductivity", "of": {"temperature_K": 300}, "method": {"name": "harmonic phonons by finite displacements in r²SCAN", "program": "Our DFT code for the forces and phonopy 4.13 for the interpolation, with our own scripts for the force constants and sums", "known_error": "In our tests of r²SCAN, 11 of 136 crystals with a measured structure had an imaginary mode, and in 7 crystals whose lowest mode was at 20i to 73i cm⁻¹, VASP's lay within 9 cm⁻¹ of it."}, "notes": ["The electrons are smeared by 0.15 eV, which weakens any anomaly that comes from the Fermi surface.", "The k-points can move a metal's low modes far: in our tests a denser mesh raised one by half in one metal, and made a large imaginary one real in another.", "The remaining notes are on the crystal's structure and ground state.", "r²SCAN can give a metal moments that are too large, or that the real one lacks, and can choose the wrong order."], "caution": "The crystal's structure or ground state is in some doubt; see the notes after the results.", "values": {"conductivity_W_per_m_K": null}, "structure": {"cell": {"a": 19.026, "b": 3.843, "c": 4.085, "beta": 101.68}, "sites": [["Cr", "4c", 0.1258, 0, 0.3844], ["As", "2a", 0, 0.1792, 0], ["As", "2b", 0, 0.7973, 0.5], ["As", "4c", 0.2096, 0.9973, 0.9622], ["F", "4c", 0.1387, 0.4988, 0.3931]], "relaxed_in": "r²SCAN", "starting_structure": "a calculated one from the Alexandria database"}, "ground_state": {"method": "r²SCAN", "program": "our DFT code", "energy_above_hull_meV_per_atom": 235, "magnetic_order": "antiferromagnetic"}, "notes_on_the_results": {"notes": ["No conductivity was calculated, since the Boltzmann equation needs every phonon to be real.", "There are imaginary modes at 2 of the 6 wavevectors that were calculated. The lowest calculated mode is 26i cm⁻¹ at Γ. It has 87% of its kinetic energy on As. As moves furthest. So in r²SCAN the crystal would distort at 0 K, but that functional can invent such a mode in a magnetic metal. In our test it gave a stable ferromagnet (hcp Co) a mode of about 250i cm⁻¹ in two codes, where PBEsol has a real one at 266 cm⁻¹. The interpolation between the waves goes down to 50i cm⁻¹, which may be its own error.", "The remaining notes are on the crystal's structure and ground state.", "The crystal's relaxation began in space group I-42d with 8 atoms in the primitive cell, and didn't keep that symmetry.", "Against the structure on which the magnetic orders were first compared, the lowest one's relaxation strains the crystal by up to 24.3% and shifts atoms by up to 1.18 Å."]}, "run_times": {"this_property": ["Our DFT code, r²SCAN single point, 166 runs (spin-polarised): from 71 s (32 atoms, 160 k-points) to 5.3 min (16 atoms, 768 k-points) on 16 vCPUs, summing to 8.0 h.", "phonopy, phonon spectrum and thermal properties from given force constants (8 atoms): 2 s on 4 vCPUs (AMD EPYC).", "phonopy, phonon density of states from given force constants (8 atoms): 2 s on 4 vCPUs (AMD EPYC).", "Together these used 127 vCPU-hours."]}}